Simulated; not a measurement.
{"formula": "Sr3Cr2TiO9", "space_group": "C2", "property": "magnetic ground state among collinear orders", "method": {"name": "r²SCAN+U (U = 1 eV on Cr and 1.4 eV on Ti)", "program": "dft", "known_error": "On oxides and halides with a U in our tests, it told rightly whether a magnet has a net moment or is an antiferromagnet in 158 of 184, missed measured ordered moments by 0.3 μB on average, and gave an order to 10 of 11 that really have none. Its competing phases and elements may have used any of our builds. Put on one zero, their energies agreed within 0.13 meV per atom in nine of ten, but about one magnetic run in fifty ended in another state."}, "notes": ["The moments are spins alone, and a site's is that within a sphere whose radius is about 0.4 of its atom's shortest bond.", "A label such as O1 counts that element's sites, in the structure's order.", "The crystal's structure is within 0.1 Å of space group C2/m.", "With a U, an order of the d orbitals can distort a crystal far more than it really does."], "caution": "Some of these results are doubtful; see the notes after them.", "structure": {"cell": {"a": 9.383, "b": 5.472, "c": 6.668, "beta": 90.81}, "sites": [["Sr", "2a", 0, 0, 0], ["Sr", "4c", 0.1675, 0.4999, 0.6682], ["Cr", "4c", 0.1659, 0.4982, 0.1635], ["Ti", "2b", 0, 0.0029, 0.5], ["O", "2a", 0, 0.5048, 0], ["O", "4c", 0.0819, 0.2468, 0.3309], ["O", "4c", 0.0834, 0.7431, 0.3303], ["O", "4c", 0.1717, 0.9982, 0.6692], ["O", "4c", 0.248, 0.2582, 0.0018]], "relaxed_in": "r²SCAN+U (U = 1 eV on Cr and 1.4 eV on Ti)", "starting_structure": "a calculated one from the Alexandria database"}, "values": {"magnetic_order": "antiferromagnetic", "kind_of_order_is_decided_in_this_method": true, "net_moment_μB_per_formula_unit": 0.0, "site_moments_μB": {"Cr": [1.64, -1.64], "O1": [0.06, -0.06]}, "list_of_orders": [{"order": "the ground state's order (spins opposed in none of the Cr–Cr pairs at 3.78 Å, all at 3.85 Å, all at 5.44 Å, none at 5.47 Å and all at 5.49 Å)", "energy_meV_per_magnetic_atom": -26}, {"order": "spins opposed in none of the Cr–Cr pairs at 3.78 Å, all at 3.85 Å, all at 5.44 Å, half at 5.47 Å and none at 5.49 Å", "energy_meV_per_magnetic_atom": -16.7}, {"order": "parallel spins", "energy_meV_per_magnetic_atom": 0}, {"order": "spins opposed in all of the Cr–Cr pairs at 3.78 Å, none at 3.85 Å, all at 5.44 Å, none at 5.47 Å and all at 5.49 Å", "energy_meV_per_magnetic_atom": 0.5}, {"order": "spins opposed in all of the Cr–Cr pairs at 3.78 Å, all at 3.85 Å, none at 5.44 Å, none at 5.47 Å and none at 5.49 Å", "energy_meV_per_magnetic_atom": 9.4}]}, "ground_state": {"method": "r²SCAN+U", "program": "dft", "energy_above_hull_meV_per_atom": 17}, "notes_on_the_results": {"notes": ["By their coarse meshes of k-points, the list's energies can be several meV off.", "The crystal's relaxation began in space group P-3m1 with 15 atoms in the primitive cell, and didn't keep that symmetry.", "Spins are parallel out to 3.77 Å, and opposed in all of the Cr–Cr pairs at 3.85 Å and in all at 5.43 Å. The pairs that O bridges at over 140° are Cr–O–Cr at 3.77 Å (178°), all parallel; and Cr–O–Cr at 3.85 Å (179°), all opposed.", "This is the lowest state found from 15 collinear starts. The list's distances and energies, per Cr, are from rougher runs with fewer k-points, on the structure relaxed from parallel spins. With the two compared states relaxed and with the full k-points, this state lies 27 meV per Cr below parallel spins. The list leaves out further states, from +0.8 up.", "The electrons with a U may settle in several states, and this is the lowest that a search found in this cell. The orbitals with a U have less symmetry than the starting structure, and the atoms were free to follow. A run that starts from free atoms' orbitals, with high parallel spins, ends instead in a metal. That lies 5 meV per atom above the lowest state that a search of the orbitals finds, with both on a starting guess that a learned potential had relaxed and DFT hadn't.", "In our tests on oxides of tetravalent or pentavalent Cr, so narrow a gap in r²SCAN with a U was typically a quarter of HSE06's. So it may be several times too narrow, though the only one that we could set against measurement was too wide."]}}